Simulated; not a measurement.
{"material": "amorphous AlNbO₄ on InAs", "family": "amorphous insulators on silicon, germanium and other cubic channels", "design": {"channel": "InAs", "host": "Al", "guest": "Nb", "share": 0.5, "nitrogen": 0}, "what": "one periodic stack of amorphous AlNbO₄ and InAs(001), with two interfaces", "formula": "Al27In48Nb27As40O120", "method": "A stack is periodic, with two abrupt interfaces on InAs(001), and has no native oxide, interlayer, hydrogen or fixed charge. Both of the channel's faces end in In. The insulator has just enough extra anions to take the electrons of the faces' cut bonds. The insulator was melted and quenched between the faces by the learned potential PET-MAD, with every mass set to 25 u, under restraints that keep the channel whole, its back bonds free of anions, the anions apart and the film unpolarised. Then r²SCAN relaxed it for up to about eight steps at one k-point, with the channel's inner planes held, and lined up the two sides by the potentials at their atoms. The insulator's edges are medians over 6 cells of the glass alone, which PET-MAD quenched and r²SCAN relaxed. They are from PBE0 with 1/ε∞ of exact exchange, in one snapshot of PET-MAD's zero-point and 300 K vibrations. The channel's edges are HSE06's at r²SCAN's lattice, with the valence edge raised as spin–orbit coupling raises r²SCAN's. The code is our DFT code, but for the channel's lattice and spin–orbit shift and the glass's ε∞, which are VASP's.", "check_against_measurements": {"summary": "This method failed its check, against internal photoemission from one group on 12 channels and photoemission from seven groups on silicon. Between channels, a change in the insulator's conduction edge over the channel's valence edge was 0.68 eV off (root mean square), where 0.5 was allowed and predicting no change gives 0.70. A change of insulator was 0.69 eV off for electrons, against 0.64, and 0.87 for holes, against 0.92. Without silica, both were about twice as far off as predicting no change. Against internal photoemission, the conduction edges of insulators other than silica lay 0.5 eV too low on silicon, on average, and 0.5 eV too high on germanium. Barriers for holes were 0.7 eV too high on average, and Al₂O₃'s and HfO₂'s on silicon 0.9 to 2.3 eV too high. Nine of the alloy channels weren't compared, SiGe among them. The channel's gap, which the barrier for electrons subtracts, is unchecked, as are the density, the permittivity and the bonds.", "properties": {}}, "caveats": ["The potential feels no long-range field, and it sets where the ions near the interface end up, and so the interface's dipole. Melting eight pairs again in r²SCAN moved their mean barriers by up to 0.7 eV, and the standard errors leave that out.", "A stack has a gap if r²SCAN gives it over 0.3 eV at its one k-point. The others are averaged in, and the mean is unsound if they are the majority.", "By our own rule, a cell is partly crystallised if its cations' strongest Bragg peak is over half a perfect crystal's. Glassy ones have 0.15 to 0.4 of it, and some lie between.", "The hybrid's gaps of these glasses can miss those of real films by about 2 eV either way. Silica's is 9.9 eV against a measured 8.9 (Afanas'ev and Stesmans, 2000)."], "against_photoemission": "This very pair wasn't compared. In the check's Al₂O₃ on InAs, the insulator's conduction edge over the channel's valence edge is 0.26 eV above one group's measured value, and the barrier for holes is 0.80 eV above what follows from that group's gap of the insulator. This design may miss by another amount.", "this_stack": {"electron_barrier_ev": 2.8, "hole_barrier_ev": 2.83, "r2scan_gap_at_one_k_point_ev": 1.176}, "mean_of_all_stacks": {"electron_barrier_ev": 2.671, "hole_barrier_ev": 2.96, "percent_with_a_gap": 100.0}, "partly_crystallised": false, "strongest_bragg_peak_of_the_cations": 0.235, "mean_atom_of_the_channel_faces": {"bonds_to_insulator_anions": 2.438, "bonds_to_insulator_cations": 0.375, "bonds_along_the_face": 0.0, "share_with_under_four_bonds": 0.0}, "largest_force_left_ev_angstrom": 0.15, "quench_ps": 13.8, "structure_from_learned_potential": {"lattice_angstrom": [[12.219, 0.0, 0.0], [0.0, 12.219, 0.0], [0.0, 0.0, 35.954]], "sites_fractional": [["In", 0.0223, 0.0096, 0.4192], ["In", 0.2377, 0.2692, 0.419], ["In", 0.9164, 0.4966, 0.441], ["In", 0.2432, 0.6695, 0.4343], ["In", 0.5431, 0.0572, 0.4094], ["In", 0.7856, 0.2528, 0.4065], ["In", 0.5036, 0.4454, 0.4247], ["In", 0.7842, 0.8033, 0.4253], ["As", 0.105, 0.4025, 0.385], ["As", 0.3684, 0.139, 0.3795], ["As", 0.1483, 0.8589, 0.3893], ["As", 0.3774, 0.5983, 0.3825], ["As", 0.641, 0.3778, 0.3748], ["As", 0.8973, 0.1114, 0.3715], ["As", 0.6294, 0.882, 0.3816], ["As", 0.879, 0.6402, 0.3874], ["In", 0.0152, 0.2633, 0.3384], ["In", 0.2487, 0.9943, 0.3408], ["In", 0.0131, 0.7579, 0.342], ["In", 0.242, 0.4947, 0.3389], ["In", 0.5022, 0.2543, 0.3368], ["In", 0.7502, 0.9985, 0.3362], ["In", 0.4936, 0.7444, 0.3417], ["In", 0.7623, 0.5183, 0.3387], ["As", 0.125, 0.125, 0.2974], ["As", 0.375, 0.375, 0.2974], ["As", 0.125, 0.625, 0.2974], ["As", 0.375, 0.875, 0.2974], ["As", 0.625, 0.125, 0.2974], ["As", 0.875, 0.375, 0.2974], ["As", 0.625, 0.625, 0.2974], ["As", 0.875, 0.875, 0.2974], ["In", 0.0, 0.0, 0.2549], ["In", 0.25, 0.25, 0.2549], ["In", 0.0, 0.5, 0.2549], ["In", 0.25, 0.75, 0.2549], ["In", 0.5, 0.0, 0.2549], ["In", 0.75, 0.25, 0.2549], ["In", 0.5, 0.5, 0.2549], ["In", 0.75, 0.75, 0.2549], ["As", 0.125, 0.375, 0.2124], ["As", 0.375, 0.125, 0.2124], ["As", 0.125, 0.875, 0.2124], ["As", 0.375, 0.625, 0.2124], ["As", 0.625, 0.375, 0.2124], ["As", 0.875, 0.125, 0.2124], ["As", 0.625, 0.875, 0.2124], ["As", 0.875, 0.625, 0.2124], ["In", 0.0, 0.25, 0.1699], ["In", 0.25, 0.0, 0.1699], ["In", 0.0, 0.75, 0.1699], ["In", 0.25, 0.5, 0.1699], ["In", 0.5, 0.25, 0.1699], ["In", 0.75, 0.0, 0.1699], ["In", 0.5, 0.75, 0.1699], ["In", 0.75, 0.5, 0.1699], ["As", 0.125, 0.125, 0.1274], ["As", 0.375, 0.375, 0.1274], ["As", 0.125, 0.625, 0.1274], ["As", 0.375, 0.875, 0.1274], ["As", 0.625, 0.125, 0.1274], ["As", 0.875, 0.375, 0.1274], ["As", 0.625, 0.625, 0.1274], ["As", 0.875, 0.875, 0.1274], ["In", 0.994, 0.0048, 0.0828], ["In", 0.2494, 0.25, 0.086], ["In", 0.9963, 0.5039, 0.0855], ["In", 0.2441, 0.7587, 0.0829], ["In", 0.4968, 0.9998, 0.0844], ["In", 0.7539, 0.2505, 0.0872], ["In", 0.4856, 0.5111, 0.087], ["In", 0.7499, 0.7555, 0.0859], ["As", 0.1309, 0.3835, 0.047], ["As", 0.3676, 0.1235, 0.0422], ["As", 0.1188, 0.8859, 0.0369], ["As", 0.369, 0.6308, 0.0414], ["As", 0.6156, 0.3756, 0.0526], ["As", 0.8791, 0.1474, 0.0394], ["As", 0.6331, 0.8847, 0.0424], ["As", 0.8704, 0.6305, 0.0429], ["In", 0.0173, 0.2747, 0.9982], ["In", 0.2251, 0.0397, 0.9949], ["In", 0.0183, 0.7252, 0.9997], ["In", 0.2605, 0.4878, 0.9997], ["In", 0.4987, 0.2587, 0.0078], ["In", 0.7227, 0.0454, 0.0031], ["In", 0.5123, 0.7471, 0.0043], ["In", 0.7099, 0.5204, 0.0124], ["O", 0.1253, 0.2374, 0.8987], ["O", 0.3941, 0.0403, 0.5914], ["Al", 0.932, 0.8807, 0.4965], ["O", 0.5914, 0.3502, 0.4736], ["Al", 0.0268, 0.5009, 0.593], ["O", 0.2389, 0.0437, 0.8713], ["O", 0.0275, 0.5307, 0.6384], ["Al", 0.9557, 0.6315, 0.5261], ["Nb", 0.4011, 0.6418, 0.7551], ["Nb", 0.6687, 0.0847, 0.6115], ["O", 0.2573, 0.617, 0.7451], ["O", 0.8753, 0.136, 0.7823], ["O", 0.9176, 0.2383, 0.5444], ["O", 0.5632, 0.1856, 0.6057], ["O", 0.3591, 0.3727, 0.4491], ["O", 0.0827, 0.0695, 0.8189], ["Nb", 0.288, 0.3423, 0.6543], ["O", 0.9487, 0.358, 0.6847], ["O", 0.5561, 0.0305, 0.7218], ["Al", 0.029, 0.2502, 0.671], ["O", 0.792, 0.984, 0.7206], ["Nb", 0.8329, 0.4456, 0.9325], ["O", 0.4935, 0.761, 0.5824], ["O", 0.0171, 0.9936, 0.7512], ["O", 0.978, 0.1312, 0.6906], ["O", 0.8857, 0.4366, 0.5893], ["Al", 0.5692, 0.7202, 0.6891], ["Nb", 0.8726, 0.6068, 0.8252], ["O", 0.7563, 0.7625, 0.8273], ["Nb", 0.9034, 0.0776, 0.7319], ["Nb", 0.0892, 0.6263, 0.7554], ["O", 0.9377, 0.5693, 0.9292], ["O", 0.2838, 0.2148, 0.8344], ["Nb", 0.5403, 0.6852, 0.4694], ["Al", 0.182, 0.9406, 0.9039], ["O", 0.0844, 0.397, 0.5628], ["O", 0.418, 0.5846, 0.4756], ["Nb", 0.1419, 0.1862, 0.8507], ["O", 0.8274, 0.3335, 0.8997], ["O", 0.0698, 0.9092, 0.5094], ["O", 0.5028, 0.0865, 0.4671], ["O", 0.5989, 0.1362, 0.9765], ["O", 0.9787, 0.3895, 0.9567], ["O", 0.7961, 0.1285, 0.5823], ["Nb", 0.5721, 0.615, 0.9236], ["O", 0.6012, 0.9583, 0.5943], ["O", 0.9392, 0.9198, 0.8176], ["O", 0.9466, 0.7833, 0.9465], ["Al", 0.0724, 0.5024, 0.9455], ["O", 0.4835, 0.1485, 0.8737], ["O", 0.1633, 0.2897, 0.677], ["O", 0.58, 0.6216, 0.4269], ["O", 0.5152, 0.6435, 0.651], ["Nb", 0.7677, 0.3484, 0.6837], ["O", 0.617, 0.5934, 0.5081], ["O", 0.1528, 0.1886, 0.9746], ["O", 0.3052, 0.8641, 0.5537], ["Nb", 0.1071, 0.9087, 0.7892], ["Nb", 0.2411, 0.6947, 0.9013], ["O", 0.0141, 0.5883, 0.7135], ["Al", 0.0038, 0.2376, 0.4627], ["O", 0.4781, 0.8283, 0.4631], ["O", 0.1167, 0.7968, 0.9061], ["Nb", 0.8829, 0.2755, 0.5943], ["O", 0.4846, 0.5069, 0.7461], ["O", 0.3428, 0.2671, 0.926], ["O", 0.7967, 0.2399, 0.7224], ["O", 0.6509, 0.1745, 0.7756], ["O", 0.6522, 0.6287, 0.7146], ["O", 0.619, 0.376, 0.6899], ["O", 0.9557, 0.4889, 0.8377], ["O", 0.7094, 0.5453, 0.9201], ["O", 0.4028, 0.8829, 0.9898], ["O", 0.6834, 0.4037, 0.7632], ["Nb", 0.1157, 0.4482, 0.516], ["O", 0.3057, 0.8521, 0.8914], ["Nb", 0.4078, 0.8784, 0.9392], ["Al", 0.669, 0.4492, 0.499], ["Nb", 0.5222, 0.1412, 0.7548], ["O", 0.2273, 0.7513, 0.4839], ["O", 0.3791, 0.7492, 0.7931], ["Al", 0.3466, 0.4093, 0.5701], ["Al", 0.4204, 0.1828, 0.5973], ["O", 0.9162, 0.1367, 0.4805], ["O", 0.5529, 0.2983, 0.9312], ["Nb", 0.6656, 0.56, 0.7591], ["O", 0.1077, 0.4912, 0.7783], ["Al", 0.4925, 0.395, 0.7137], ["O", 0.6279, 0.8422, 0.6807], ["Nb", 0.4565, 0.9142, 0.5725], ["Nb", 0.5299, 0.6204, 0.6015], ["O", 0.906, 0.1293, 0.8619], ["O", 0.9072, 0.3634, 0.7767], ["O", 0.3911, 0.2781, 0.5641], ["Nb", 0.2203, 0.8764, 0.5104], ["Al", 0.9376, 0.0657, 0.8208], ["Al", 0.8631, 0.8349, 0.8466], ["O", 0.8036, 0.5957, 0.7738], ["O", 0.7564, 0.2754, 0.8303], ["O", 0.4297, 0.104, 0.7946], ["O", 0.809, 0.4947, 0.6814], ["O", 0.3607, 0.2193, 0.6399], ["O", 0.2795, 0.4464, 0.5266], ["O", 0.4492, 0.7264, 0.7176], ["Al", 0.2061, 0.2737, 0.9372], ["O", 0.9033, 0.7382, 0.4988], ["O", 0.6996, 0.1437, 0.8994], ["O", 0.8511, 0.9673, 0.5248], ["Al", 0.6006, 0.1996, 0.4742], ["Nb", 0.7778, 0.2865, 0.7799], ["O", 0.7735, 0.5239, 0.4726], ["Al", 0.8015, 0.2172, 0.8723], ["O", 0.4904, 0.001, 0.927], ["O", 0.3097, 0.6774, 0.8557], ["O", 0.5764, 0.6425, 0.7931], ["Al", 0.0025, 0.6904, 0.9078], ["O", 0.192, 0.4157, 0.9504], ["Nb", 0.567, 0.1508, 0.9213], ["Nb", 0.3102, 0.8294, 0.8308], ["Nb", 0.831, 0.1181, 0.5234], ["Al", 0.3236, 0.4779, 0.4807], ["O", 0.262, 0.4169, 0.6102], ["Al", 0.7661, 0.5018, 0.5698], ["O", 0.0495, 0.9971, 0.9168], ["O", 0.056, 0.599, 0.5574], ["O", 0.6941, 0.0599, 0.6601], ["O", 0.1211, 0.5911, 0.9062], ["O", 0.1004, 0.1605, 0.4369], ["O", 0.1103, 0.5926, 0.983], ["Nb", 0.9186, 0.9308, 0.9284], ["Nb", 0.3772, 0.0886, 0.8442], ["O", 0.6919, 0.1571, 0.5091], ["O", 0.6718, 0.5724, 0.5971], ["O", 0.1954, 0.5311, 0.4683], ["O", 0.6965, 0.756, 0.4735], ["Al", 0.648, 0.6711, 0.8356], ["O", 0.4669, 0.2659, 0.7329], ["O", 0.7741, 0.2825, 0.6345], ["O", 0.0005, 0.2388, 0.6212], ["O", 0.7125, 0.4029, 0.5413], ["O", 0.3054, 0.9725, 0.4832], ["O", 0.5274, 0.7692, 0.9408], ["O", 0.822, 0.609, 0.5428], ["O", 0.0778, 0.2955, 0.8238], ["O", 0.3269, 0.7029, 0.9419], ["O", 0.7672, 0.4031, 0.9754], ["O", 0.3825, 0.4219, 0.6838], ["O", 0.2548, 0.9428, 0.7913], ["Al", 0.957, 0.5023, 0.6787], ["O", 0.8332, 0.0032, 0.9616], ["O", 0.4408, 0.5161, 0.5802], ["O", 0.0916, 0.324, 0.4887], ["Al", 0.4293, 0.3744, 0.9373], ["O", 0.6599, 0.1667, 0.4309], ["O", 0.8341, 0.9069, 0.8875], ["Al", 0.4499, 0.9607, 0.4824], ["O", 0.4188, 0.9363, 0.8409], ["O", 0.7362, 0.5554, 0.8407], ["O", 0.1514, 0.8258, 0.8338], ["O", 0.9307, 0.7128, 0.8652], ["Al", 0.6641, 0.9669, 0.6972], ["O", 0.9054, 0.3264, 0.4413], ["O", 0.9913, 0.5264, 0.4935], ["O", 0.2585, 0.9621, 0.9457], ["O", 0.1188, 0.7921, 0.7569], ["O", 0.5053, 0.946, 0.5266], ["Al", 0.0194, 0.4073, 0.8032], ["O", 0.9061, 0.9078, 0.4487], ["O", 0.6048, 0.616, 0.9808], ["O", 0.5715, 0.6771, 0.8762], ["O", 0.4092, 0.3927, 0.9858], ["O", 0.9857, 0.668, 0.7912], ["Al", 0.7599, 0.6511, 0.4996], ["O", 0.4654, 0.5074, 0.9204]]}, "structure_after_r2scan": {"lattice_angstrom": [[12.219, 0.0, 0.0], [0.0, 12.219, 0.0], [0.0, 0.0, 35.954]], "sites_fractional": [["In", 0.0193, 0.0023, 0.4212], ["In", 0.2358, 0.2602, 0.4204], ["In", 0.9186, 0.4904, 0.4431], ["In", 0.2449, 0.6533, 0.4359], ["In", 0.5398, 0.0516, 0.4116], ["In", 0.7815, 0.2492, 0.4085], ["In", 0.4974, 0.441, 0.4273], ["In", 0.7819, 0.7963, 0.4265], ["As", 0.1046, 0.3967, 0.3862], ["As", 0.3682, 0.1348, 0.3801], ["As", 0.1487, 0.8553, 0.3901], ["As", 0.3775, 0.5929, 0.3826], ["As", 0.6378, 0.3769, 0.3773], ["As", 0.8956, 0.1085, 0.3734], ["As", 0.6292, 0.8795, 0.3826], ["As", 0.8796, 0.6348, 0.389], ["In", 0.0122, 0.2602, 0.3393], ["In", 0.2462, 0.9922, 0.3412], ["In", 0.0115, 0.7564, 0.3429], ["In", 0.2394, 0.4913, 0.3394], ["In", 0.5013, 0.2534, 0.3377], ["In", 0.7489, 0.9973, 0.3371], ["In", 0.4933, 0.7432, 0.3426], ["In", 0.7598, 0.5157, 0.3401], ["As", 0.125, 0.125, 0.2974], ["As", 0.375, 0.375, 0.2974], ["As", 0.125, 0.625, 0.2974], ["As", 0.375, 0.875, 0.2974], ["As", 0.625, 0.125, 0.2974], ["As", 0.875, 0.375, 0.2974], ["As", 0.625, 0.625, 0.2974], ["As", 0.875, 0.875, 0.2974], ["In", 0.0, 0.0, 0.2549], ["In", 0.25, 0.25, 0.2549], ["In", 0.0, 0.5, 0.2549], ["In", 0.25, 0.75, 0.2549], ["In", 0.5, 0.0, 0.2549], ["In", 0.75, 0.25, 0.2549], ["In", 0.5, 0.5, 0.2549], ["In", 0.75, 0.75, 0.2549], ["As", 0.125, 0.375, 0.2124], ["As", 0.375, 0.125, 0.2124], ["As", 0.125, 0.875, 0.2124], ["As", 0.375, 0.625, 0.2124], ["As", 0.625, 0.375, 0.2124], ["As", 0.875, 0.125, 0.2124], ["As", 0.625, 0.875, 0.2124], ["As", 0.875, 0.625, 0.2124], ["In", 0.0, 0.25, 0.1699], ["In", 0.25, 0.0, 0.1699], ["In", 0.0, 0.75, 0.1699], ["In", 0.25, 0.5, 0.1699], ["In", 0.5, 0.25, 0.1699], ["In", 0.75, 0.0, 0.1699], ["In", 0.5, 0.75, 0.1699], ["In", 0.75, 0.5, 0.1699], ["As", 0.125, 0.125, 0.1274], ["As", 0.375, 0.375, 0.1274], ["As", 0.125, 0.625, 0.1274], ["As", 0.375, 0.875, 0.1274], ["As", 0.625, 0.125, 0.1274], ["As", 0.875, 0.375, 0.1274], ["As", 0.625, 0.625, 0.1274], ["As", 0.875, 0.875, 0.1274], ["In", 0.9974, 0.0009, 0.0831], ["In", 0.2514, 0.2484, 0.0841], ["In", 0.0001, 0.4988, 0.0847], ["In", 0.2447, 0.757, 0.0828], ["In", 0.4984, 0.9985, 0.0827], ["In", 0.755, 0.2484, 0.0867], ["In", 0.4867, 0.5087, 0.0872], ["In", 0.7522, 0.7514, 0.0853], ["As", 0.1413, 0.3898, 0.0451], ["As", 0.3686, 0.119, 0.0392], ["As", 0.1147, 0.8757, 0.0362], ["As", 0.3649, 0.6235, 0.0424], ["As", 0.6119, 0.3701, 0.0523], ["As", 0.8853, 0.1428, 0.0408], ["As", 0.633, 0.8754, 0.0415], ["As", 0.8686, 0.6223, 0.0419], ["In", 0.0266, 0.2668, 0.0008], ["In", 0.224, 0.0201, 0.9936], ["In", 0.0115, 0.7182, 0.9971], ["In", 0.2639, 0.499, 0.9912], ["In", 0.499, 0.259, 0.0047], ["In", 0.7404, 0.028, 0.0048], ["In", 0.5082, 0.7353, 0.0049], ["In", 0.7066, 0.5131, 0.0114], ["O", 0.1215, 0.203, 0.9018], ["O", 0.3979, 0.0221, 0.5904], ["Al", 0.9325, 0.868, 0.4985], ["O", 0.5895, 0.3426, 0.475], ["Al", 0.023, 0.4786, 0.5964], ["O", 0.2529, 0.0153, 0.874], ["O", 0.028, 0.4945, 0.6429], ["Al", 0.9537, 0.6187, 0.5297], ["Nb", 0.4218, 0.6116, 0.7625], ["Nb", 0.6707, 0.0618, 0.6147], ["O", 0.2754, 0.5854, 0.756], ["O", 0.8839, 0.1002, 0.786], ["O", 0.9166, 0.2224, 0.548], ["O", 0.5645, 0.1635, 0.6114], ["O", 0.3557, 0.3577, 0.4508], ["O", 0.0851, 0.039, 0.8252], ["Nb", 0.2871, 0.3144, 0.6556], ["O", 0.9525, 0.3206, 0.6905], ["O", 0.5723, 0.001, 0.7261], ["Al", 0.0321, 0.2162, 0.6735], ["O", 0.8059, 0.947, 0.7226], ["Nb", 0.8244, 0.4259, 0.9339], ["O", 0.496, 0.7408, 0.585], ["O", 0.0302, 0.9606, 0.7566], ["O", 0.992, 0.0927, 0.6937], ["O", 0.8819, 0.4161, 0.5922], ["Al", 0.5726, 0.694, 0.692], ["Nb", 0.8732, 0.572, 0.8286], ["O", 0.7571, 0.7276, 0.8253], ["Nb", 0.914, 0.043, 0.7344], ["Nb", 0.1053, 0.5835, 0.7626], ["O", 0.9268, 0.5536, 0.9322], ["O", 0.2958, 0.1847, 0.8367], ["Nb", 0.5433, 0.6785, 0.4695], ["Al", 0.1782, 0.8949, 0.8986], ["O", 0.0846, 0.3806, 0.5652], ["O", 0.4266, 0.5616, 0.4735], ["Nb", 0.1549, 0.153, 0.8551], ["O", 0.8232, 0.3117, 0.9016], ["O", 0.0713, 0.8911, 0.511], ["O", 0.5026, 0.0771, 0.4698], ["O", 0.6126, 0.1106, 0.9792], ["O", 0.9652, 0.373, 0.9595], ["O", 0.7933, 0.1123, 0.5846], ["Nb", 0.5684, 0.5967, 0.9224], ["O", 0.6024, 0.9395, 0.596], ["O", 0.9423, 0.8884, 0.8213], ["O", 0.9362, 0.7729, 0.9443], ["Al", 0.0586, 0.4822, 0.9466], ["O", 0.4894, 0.1299, 0.8782], ["O", 0.1649, 0.2603, 0.6795], ["O", 0.5813, 0.6251, 0.4258], ["O", 0.5136, 0.6205, 0.6543], ["Nb", 0.7722, 0.3168, 0.6916], ["O", 0.617, 0.5845, 0.5089], ["O", 0.1552, 0.1725, 0.9765], ["O", 0.3063, 0.8447, 0.5554], ["Nb", 0.1113, 0.8819, 0.7964], ["Nb", 0.234, 0.6466, 0.9025], ["O", 0.0389, 0.5406, 0.7192], ["Al", 0.0021, 0.2307, 0.4639], ["O", 0.4776, 0.8194, 0.4632], ["O", 0.1202, 0.7544, 0.9139], ["Nb", 0.882, 0.2538, 0.5987], ["O", 0.5018, 0.4709, 0.7463], ["O", 0.3336, 0.2611, 0.9224], ["O", 0.8121, 0.1901, 0.7255], ["O", 0.655, 0.154, 0.7792], ["O", 0.6642, 0.6058, 0.7153], ["O", 0.6211, 0.34, 0.6901], ["O", 0.9546, 0.4535, 0.8425], ["O", 0.7071, 0.5319, 0.9213], ["O", 0.3903, 0.8644, 0.9909], ["O", 0.7143, 0.3632, 0.754], ["Nb", 0.1153, 0.4375, 0.5191], ["O", 0.3093, 0.8044, 0.8969], ["Nb", 0.4003, 0.87, 0.9402], ["Al", 0.6688, 0.441, 0.4999], ["Nb", 0.5301, 0.1104, 0.7581], ["O", 0.2373, 0.7401, 0.4846], ["O", 0.4028, 0.7235, 0.7998], ["Al", 0.3482, 0.3894, 0.5722], ["Al", 0.4247, 0.1627, 0.5985], ["O", 0.9151, 0.1292, 0.4818], ["O", 0.5422, 0.2728, 0.942], ["Nb", 0.6718, 0.5182, 0.7556], ["O", 0.1252, 0.4547, 0.7879], ["Al", 0.495, 0.3586, 0.7141], ["O", 0.6318, 0.8155, 0.683], ["Nb", 0.4573, 0.8932, 0.5733], ["Nb", 0.5297, 0.6007, 0.6045], ["O", 0.8967, 0.0906, 0.8675], ["O", 0.9239, 0.3293, 0.7791], ["O", 0.3989, 0.2606, 0.5659], ["Nb", 0.2226, 0.8626, 0.5121], ["Al", 0.9402, 0.0338, 0.8266], ["Al", 0.8557, 0.8037, 0.8471], ["O", 0.7984, 0.5555, 0.7785], ["O", 0.7711, 0.2486, 0.8314], ["O", 0.4429, 0.064, 0.7984], ["O", 0.8175, 0.4618, 0.6898], ["O", 0.3577, 0.1919, 0.6405], ["O", 0.281, 0.4303, 0.5292], ["O", 0.4597, 0.6959, 0.7238], ["Al", 0.2015, 0.2571, 0.9381], ["O", 0.9012, 0.7265, 0.5027], ["O", 0.7016, 0.125, 0.9028], ["O", 0.8528, 0.9566, 0.5264], ["Al", 0.5991, 0.1924, 0.4763], ["Nb", 0.7966, 0.2483, 0.7812], ["O", 0.7751, 0.516, 0.4742], ["Al", 0.8032, 0.1929, 0.8753], ["O", 0.493, 0.9862, 0.9312], ["O", 0.2942, 0.6452, 0.8547], ["O", 0.5803, 0.5974, 0.7931], ["Al", 0.9957, 0.6679, 0.9098], ["O", 0.1738, 0.3935, 0.9526], ["Nb", 0.5729, 0.1278, 0.9269], ["Nb", 0.3218, 0.8019, 0.8358], ["Nb", 0.8307, 0.107, 0.5248], ["Al", 0.3255, 0.4625, 0.4832], ["O", 0.2629, 0.392, 0.6121], ["Al", 0.7651, 0.4843, 0.5716], ["O", 0.0469, 0.9566, 0.9081], ["O", 0.0504, 0.5812, 0.5619], ["O", 0.7034, 0.0311, 0.6627], ["O", 0.1061, 0.5555, 0.9033], ["O", 0.099, 0.1538, 0.4383], ["O", 0.1003, 0.5832, 0.9806], ["Nb", 0.9091, 0.9169, 0.9234], ["Nb", 0.3896, 0.0623, 0.8483], ["O", 0.6916, 0.1479, 0.5106], ["O", 0.6717, 0.5533, 0.5999], ["O", 0.1987, 0.5204, 0.4719], ["O", 0.6969, 0.7475, 0.4754], ["Al", 0.6494, 0.6372, 0.835], ["O", 0.4704, 0.2319, 0.7354], ["O", 0.7816, 0.2572, 0.6409], ["O", 0.0018, 0.2128, 0.624], ["O", 0.7106, 0.3904, 0.5418], ["O", 0.3063, 0.9627, 0.4864], ["O", 0.4965, 0.7436, 0.94], ["O", 0.8196, 0.5937, 0.5453], ["O", 0.0838, 0.2601, 0.829], ["O", 0.3117, 0.6041, 0.943], ["O", 0.7529, 0.3863, 0.976], ["O", 0.3834, 0.3894, 0.6859], ["O", 0.2647, 0.9052, 0.7967], ["Al", 0.9667, 0.4643, 0.6848], ["O", 0.847, 0.9946, 0.9611], ["O", 0.4402, 0.4976, 0.583], ["O", 0.0878, 0.3158, 0.4911], ["Al", 0.4256, 0.3594, 0.9357], ["O", 0.6565, 0.1611, 0.4326], ["O", 0.8134, 0.8767, 0.8864], ["Al", 0.4505, 0.95, 0.4844], ["O", 0.428, 0.9042, 0.85], ["O", 0.737, 0.5246, 0.8455], ["O", 0.1596, 0.8293, 0.848], ["O", 0.9291, 0.6871, 0.8661], ["Al", 0.6756, 0.9377, 0.6994], ["O", 0.9044, 0.3204, 0.4429], ["O", 0.9944, 0.5194, 0.4959], ["O", 0.2497, 0.938, 0.9433], ["O", 0.1255, 0.7505, 0.7725], ["O", 0.5089, 0.9231, 0.5276], ["Al", 0.0265, 0.3737, 0.8095], ["O", 0.9071, 0.8957, 0.4507], ["O", 0.6011, 0.608, 0.9795], ["O", 0.5731, 0.6602, 0.8752], ["O", 0.4014, 0.3906, 0.9832], ["O", 0.9851, 0.6187, 0.7925], ["Al", 0.7595, 0.6418, 0.502], ["O", 0.4784, 0.4788, 0.9148]]}, "definitions": "The barrier for holes is the channel's valence edge less the insulator's, and that for electrons is the insulator's conduction edge less the channel's. By our own rule, the glass's valence edge passes over one filled level for every 20 anions, which in oxides usually puts it 0.2 to 0.7 eV under the highest, and with nitrogen can put it further. Its conduction edge passes over up to as many empty levels that are spread over fewer than ten atoms.", "run_times": ["r²SCAN and HSE06 on the channel's crystal in our DFT code (8 atoms): 52 s on 16 vCPUs (AMD EPYC).", "melt, quench and vibrations of the glass with PET-MAD, 6 runs (108 atoms): 1,263 to 2,820 s each on 4 vCPUs (AMD EPYC, Intel Xeon).", "r²SCAN relaxation of the glass in our DFT code, 6 runs (108 atoms): 169 to 514 s each on 16 vCPUs (AMD EPYC, Intel Xeon).", "levels of the glass in our DFT code, once with HSE06 and twice with dielectric-dependent PBE0, 6 runs (108 atoms): 266 to 486 s each on 16 vCPUs (AMD EPYC, Intel Xeon).", "melt and quench of the insulator on the channel with PET-MAD, 10 runs (262 atoms): 832 to 2,066 s each on 16 vCPUs (AMD EPYC).", "r²SCAN relaxation of the stack in our DFT code, 10 runs (262 atoms): 267 to 650 s each on 16 vCPUs (AMD EPYC, Intel Xeon)."]}